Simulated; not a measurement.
{"material": "amorphous B₀.₇Hf₀.₃O₁N₀.₄₃ on monolayer MoS₂", "family": "amorphous insulators on monolayer channels", "design": {"channel": "MoS2", "host": "B", "guest": "Hf", "share": 0.3, "nitrogen": 0.3}, "what": "one periodic stack of amorphous B₀.₇Hf₀.₃O₁N₀.₄₃ and monolayer MoS₂, with two interfaces", "formula": "Hf17Mo12B39H8N25O59S24", "method": "A stack is periodic, with one perfect trigonal prismatic sheet of 12 formula units between the two faces of a film of the insulator. The film was melted and quenched alone by the learned potential PET-MAD, with every mass set to 25 u, and four hydrogens on each face, which extra anions balance (two H₂O in an oxide). Restraints kept it within 21 Å, the anions apart, and each hydrogen on an anion near its face. That potential, with D3's dispersion, laid the sheet on the film and set the stack's height. Then r²SCAN+rVV10 relaxed its atoms for up to about eight steps at Γ, and r²SCAN at one other k-point lined up the sheet and the film's middle by the potentials at their atoms. The insulator's edges are medians over 6 cells of the glass alone, which PET-MAD quenched and r²SCAN relaxed. They are from PBE0 with 1/ε∞ of exact exchange, in one snapshot of PET-MAD's zero-point and 300 K vibrations. The sheet is cut from the 2H crystal, as r²SCAN+rVV10 relaxes that. Its edges are the free sheet's in HSE06, each moved as spin–orbit coupling moves r²SCAN's. The code is our DFT code, but for the crystal, the spin–orbit shifts and the glass's ε∞, which are VASP's.", "check_against_measurements": {"summary": "This method failed its check, against 20 barriers for holes by photoemission on MoS₂ and WS₂ of one or more layers. A change of insulator was 1.31 eV off (root mean square), where 0.5 was allowed and predicting no change gives 1.28. The values were 1.0 eV off, and the worst, one each of TiO₂ and ZnO, 2.5 eV. Three changes of channel on silica were 0.95 eV off, against 0.57. Six conduction edges by internal photoemission were from 0.4 eV too low to 1.4 eV too high. These figures are from before hydrogen was tethered to the anions in the melt. The channel's gap, which the barrier for electrons subtracts, is unchecked, as are the density, the permittivity and the bonds.", "properties": {}}, "caveats": ["The barriers rest on the dipoles of the film's faces, which the potential and the assumed amount of hydrogen set, and the standard errors leave that out. The potential feels no long-range field, and nothing keeps a film unpolarised. So a stack's barriers are for the film's middle, between faces whose own can differ by 2 eV. An insulator that is grown on a sheet may meet it quite differently, and its screening of the sheet's gap isn't included.", "A stack has a gap if r²SCAN gives it over 0.3 eV at its one k-point. The others are averaged in, and the mean is unsound if they are the majority.", "By our own rule, a cell is partly crystallised if its cations' strongest Bragg peak is over half a perfect crystal's. Glassy ones have 0.15 to 0.4 of it, and some lie between.", "The hybrid's gaps of these glasses can miss those of real films by about 2 eV either way. Silica's is 9.9 eV against a measured 8.9 (Afanas'ev and Stesmans, 2000).", "The quick quench leaves defects in some films, such as molecules of water, or silicon with under four anions."], "this_stack": {"electron_barrier_ev": 3.576, "hole_barrier_ev": 0.763, "r2scan_gap_at_one_k_point_ev": 1.374}, "mean_of_all_stacks": {"electron_barrier_ev": 2.677, "hole_barrier_ev": 1.661, "percent_with_a_gap": 100.0}, "partly_crystallised": false, "strongest_bragg_peak_of_the_cations": 0.154, "closest_pair_across_without_hydrogen": {"atoms": "S–O", "angstrom": 3.17}, "hydrogens_on_no_anion": 0, "oxygens_with_two_or_more_hydrogens": 0, "quench_ps": 14.4, "structure_from_learned_potential": {"lattice_angstrom": [[11.0, 0.0, 0.0], [-5.5, 9.526, 0.0], [0.0, 0.0, 26.679]], "sites_fractional": [["Mo", 0.1707, 0.6719, 0.0591], ["S", 0.8369, 0.3392, 0.0011], ["S", 0.8376, 0.3394, 0.1177], ["Mo", 0.337, 0.0049, 0.0595], ["S", 0.0029, 0.6716, 0.0012], ["S", 0.004, 0.672, 0.1177], ["Mo", 0.1705, 0.1727, 0.0594], ["S", 0.8366, 0.8383, 0.0013], ["S", 0.8369, 0.8393, 0.1179], ["Mo", 0.3374, 0.5054, 0.0594], ["S", 0.0036, 0.1721, 0.001], ["S", 0.0033, 0.1726, 0.1174], ["Mo", 0.5045, 0.8388, 0.0589], ["S", 0.1706, 0.505, 0.0009], ["S", 0.1699, 0.5053, 0.1174], ["Mo", 0.5046, 0.3398, 0.0602], ["S", 0.1703, 0.0053, 0.0012], ["S", 0.1703, 0.0064, 0.1174], ["Mo", 0.6704, 0.6717, 0.0596], ["S", 0.3393, 0.3391, 0.0019], ["S", 0.3367, 0.3391, 0.1181], ["Mo", 0.8368, 0.0052, 0.0593], ["S", 0.5042, 0.6717, 0.001], ["S", 0.504, 0.6725, 0.1174], ["Mo", 0.6711, 0.1724, 0.0596], ["S", 0.3376, 0.839, 0.0008], ["S", 0.3384, 0.8386, 0.117], ["Mo", 0.8365, 0.505, 0.0596], ["S", 0.5038, 0.1732, 0.0021], ["S", 0.5037, 0.1719, 0.118], ["Mo", 0.0031, 0.8385, 0.0595], ["S", 0.6702, 0.5051, 0.0016], ["S", 0.6711, 0.5062, 0.1182], ["Mo", 0.0033, 0.3387, 0.0592], ["S", 0.671, 0.0058, 0.0009], ["S", 0.671, 0.006, 0.1173], ["B", 0.75, 0.1199, 0.3034], ["B", 0.0568, 0.6527, 0.7521], ["Hf", 0.3567, 0.7797, 0.5373], ["O", 0.567, 0.9781, 0.4164], ["N", 0.6815, 0.1988, 0.2879], ["N", 0.9664, 0.3907, 0.5644], ["O", 0.4577, 0.1129, 0.438], ["O", 0.2516, 0.3665, 0.7065], ["O", 0.8444, 0.8685, 0.4119], ["O", 0.5489, 0.5728, 0.3033], ["B", 0.7363, 0.7442, 0.3922], ["Hf", 0.4325, 0.0511, 0.8326], ["N", 0.9607, 0.6149, 0.4718], ["O", 0.5492, 0.6496, 0.8618], ["O", 0.6615, 0.5905, 0.4939], ["N", 0.3994, 0.128, 0.5651], ["Hf", 0.5569, 0.7767, 0.301], ["O", 0.7342, 0.0204, 0.7362], ["N", 0.8821, 0.2434, 0.3222], ["N", 0.495, 0.4234, 0.8355], ["Hf", 0.0872, 0.3605, 0.7497], ["O", 0.2431, 0.3425, 0.8928], ["O", 0.1191, 0.2417, 0.5207], ["B", 0.6553, 0.605, 0.2685], ["B", 0.1541, 0.4923, 0.3849], ["N", 0.8409, 0.1822, 0.446], ["O", 0.4604, 0.3962, 0.7456], ["O", 0.4321, 0.9862, 0.7064], ["O", 0.962, 0.1033, 0.3654], ["N", 0.4481, 0.0388, 0.2493], ["Hf", 0.0141, 0.6048, 0.5452], ["N", 0.0624, 0.342, 0.393], ["B", 0.6995, 0.7535, 0.6422], ["O", 0.1999, 0.581, 0.4236], ["O", 0.2079, 0.9304, 0.7924], ["O", 0.0419, 0.1637, 0.7597], ["B", 0.1946, 0.8186, 0.8218], ["Hf", 0.3469, 0.5057, 0.8513], ["O", 0.1009, 0.5656, 0.7189], ["B", 0.4631, 0.987, 0.4404], ["Hf", 0.7401, 0.9843, 0.3935], ["O", 0.0837, 0.0096, 0.5324], ["B", 0.5224, 0.7282, 0.705], ["N", 0.7358, 0.6316, 0.8138], ["N", 0.2698, 0.3285, 0.6161], ["N", 0.6977, 0.3037, 0.4619], ["N", 0.6586, 0.1954, 0.7137], ["N", 0.8891, 0.2867, 0.7219], ["Hf", 0.4279, 0.287, 0.6141], ["O", 0.7227, 0.5343, 0.2701], ["O", 0.7856, 0.4086, 0.3455], ["B", 0.873, 0.2762, 0.5873], ["B", 0.7878, 0.3204, 0.6991], ["O", 0.3754, 0.6246, 0.5773], ["Hf", 0.1867, 0.4361, 0.5676], ["O", 0.4925, 0.9522, 0.7886], ["O", 0.0132, 0.6669, 0.282], ["O", 0.4426, 0.2066, 0.7942], ["Hf", 0.6151, 0.431, 0.3377], ["O", 0.1324, 0.0214, 0.7283], ["B", 0.962, 0.278, 0.4286], ["Hf", 0.5367, 0.6211, 0.5404], ["N", 0.7591, 0.6651, 0.6469], ["B", 0.0256, 0.0915, 0.5318], ["B", 0.5161, 0.1284, 0.697], ["Hf", 0.7549, 0.5176, 0.453], ["O", 0.8891, 0.0451, 0.5404], ["B", 0.2324, 0.3883, 0.6563], ["O", 0.6832, 0.7269, 0.2427], ["O", 0.2188, 0.8775, 0.2169], ["N", 0.3486, 0.88, 0.4692], ["O", 0.4684, 0.5875, 0.7028], ["O", 0.7863, 0.1592, 0.6079], ["N", 0.1672, 0.7495, 0.3554], ["Hf", 0.2519, 0.0143, 0.5028], ["O", 0.1782, 0.8134, 0.5442], ["B", 0.6072, 0.5803, 0.8375], ["B", 0.4856, 0.9453, 0.233], ["O", 0.004, 0.8338, 0.3362], ["O", 0.2453, 0.1445, 0.3532], ["B", 0.8144, 0.6091, 0.7837], ["B", 0.2602, 0.2935, 0.5018], ["O", 0.0839, 0.4391, 0.8183], ["B", 0.7921, 0.3082, 0.3194], ["O", 0.1342, 0.9214, 0.4373], ["B", 0.9776, 0.2336, 0.3545], ["B", 0.4664, 0.3388, 0.7893], ["Hf", 0.9098, 0.6255, 0.6731], ["N", 0.4849, 0.9461, 0.5864], ["N", 0.6634, 0.8169, 0.6837], ["N", 0.5202, 0.848, 0.2276], ["N", 0.4745, 0.2327, 0.3073], ["O", 0.7358, 0.6201, 0.3875], ["O", 0.6695, 0.7796, 0.5937], ["Hf", 0.6904, 0.9783, 0.5607], ["Hf", 0.0661, 0.9894, 0.3816], ["N", 0.1235, 0.6792, 0.8032], ["B", 0.0596, 0.7484, 0.3243], ["B", 0.7376, 0.2012, 0.4764], ["O", 0.5557, 0.8043, 0.5137], ["B", 0.2967, 0.9905, 0.246], ["O", 0.1006, 0.7879, 0.7215], ["O", 0.4488, 0.7833, 0.7268], ["N", 0.1618, 0.4658, 0.6461], ["B", 0.1468, 0.9143, 0.7451], ["B", 0.3218, 0.1487, 0.3129], ["O", 0.5848, 0.4846, 0.5901], ["B", 0.3869, 0.4689, 0.7342], ["O", 0.8348, 0.5697, 0.5817], ["O", 0.4653, 0.2001, 0.6706], ["B", 0.4655, 0.9107, 0.7398], ["O", 0.2738, 0.8659, 0.864], ["O", 0.9056, 0.962, 0.7069], ["N", 0.8979, 0.5906, 0.7512], ["O", 0.5581, 0.1401, 0.8869], ["B", 0.5674, 0.2516, 0.4364], ["O", 0.2442, 0.055, 0.2743], ["O", 0.1831, 0.5896, 0.5218], ["B", 0.7596, 0.1525, 0.7275], ["O", 0.0775, 0.6329, 0.6351], ["B", 0.7259, 0.5712, 0.6039], ["B", 0.4483, 0.0423, 0.5788], ["O", 0.293, 0.2084, 0.4781], ["O", 0.803, 0.421, 0.6671], ["O", 0.5579, 0.3559, 0.4096], ["O", 0.627, 0.7632, 0.3761], ["B", 0.5376, 0.1624, 0.2816], ["O", 0.1876, 0.5387, 0.3367], ["O", 0.673, 0.1067, 0.5125], ["B", 0.2454, 0.6848, 0.3362], ["O", 0.3194, 0.4925, 0.7782], ["B", 0.7698, 0.9359, 0.7097], ["N", 0.6996, 0.9799, 0.3175], ["O", 0.381, 0.7599, 0.3205], ["B", 0.1196, 0.5581, 0.6655], ["O", 0.2408, 0.6227, 0.8693], ["B", 0.0262, 0.0535, 0.7328], ["B", 0.1388, 0.5753, 0.8299], ["O", 0.3463, 0.4318, 0.5152], ["Hf", 0.1535, 0.7337, 0.4349], ["H", 0.7526, 0.7645, 0.2163], ["H", 0.9158, 0.6347, 0.2733], ["H", 0.1193, 0.8284, 0.2238], ["H", 0.5421, 0.8177, 0.1945], ["H", 0.4976, 0.3708, 0.8665], ["H", 0.1602, 0.2885, 0.9124], ["H", 0.2764, 0.7255, 0.8761], ["H", 0.5839, 0.1618, 0.9214]]}, "structure_after_r2scan": {"lattice_angstrom": [[11.0, 0.0, 0.0], [-5.5, 9.526, 0.0], [0.0, 0.0, 26.679]], "sites_fractional": [["Mo", 0.2311, 0.7226, 0.0548], ["S", 0.8976, 0.389, 0.9963], ["S", 0.8983, 0.3899, 0.1135], ["Mo", 0.3977, 0.0561, 0.0549], ["S", 0.0644, 0.7227, 0.9961], ["S", 0.0642, 0.7222, 0.1132], ["Mo", 0.2313, 0.2227, 0.0549], ["S", 0.8979, 0.8897, 0.9965], ["S", 0.8979, 0.8889, 0.1137], ["Mo", 0.3974, 0.5557, 0.0549], ["S", 0.0635, 0.2217, 0.9968], ["S", 0.0647, 0.2229, 0.1136], ["Mo", 0.5644, 0.8897, 0.0548], ["S", 0.2312, 0.5556, 0.9963], ["S", 0.2309, 0.5562, 0.1134], ["Mo", 0.5648, 0.3902, 0.0556], ["S", 0.2312, 0.0562, 0.9963], ["S", 0.2313, 0.0561, 0.1135], ["Mo", 0.7315, 0.7227, 0.0549], ["S", 0.3988, 0.3895, 0.9966], ["S", 0.3973, 0.3893, 0.1137], ["Mo", 0.8973, 0.0557, 0.0554], ["S", 0.5645, 0.7228, 0.9964], ["S", 0.5644, 0.7223, 0.1131], ["Mo", 0.7314, 0.2229, 0.0553], ["S", 0.3979, 0.8895, 0.9961], ["S", 0.3975, 0.8895, 0.1131], ["Mo", 0.8978, 0.556, 0.0548], ["S", 0.5649, 0.2241, 0.9973], ["S", 0.5644, 0.2226, 0.1139], ["Mo", 0.0647, 0.8893, 0.0549], ["S", 0.7307, 0.5559, 0.9964], ["S", 0.7321, 0.5568, 0.1137], ["Mo", 0.0645, 0.3894, 0.0549], ["S", 0.7313, 0.0564, 0.9966], ["S", 0.7305, 0.0558, 0.1139], ["B", 0.7272, 0.1042, 0.305], ["B", 0.046, 0.6538, 0.7546], ["Hf", 0.3361, 0.764, 0.539], ["O", 0.5471, 0.9654, 0.4176], ["N", 0.6627, 0.1855, 0.2874], ["N", 0.9493, 0.3751, 0.5671], ["O", 0.434, 0.096, 0.4406], ["O", 0.2553, 0.3561, 0.7059], ["O", 0.8205, 0.8508, 0.4141], ["O", 0.526, 0.5544, 0.3029], ["B", 0.7122, 0.7267, 0.3942], ["Hf", 0.4289, 0.0446, 0.8316], ["N", 0.9393, 0.5961, 0.4717], ["O", 0.5284, 0.6358, 0.8649], ["O", 0.6388, 0.5753, 0.4945], ["N", 0.3794, 0.1132, 0.5658], ["Hf", 0.5344, 0.7597, 0.3036], ["O", 0.7261, 0.014, 0.7366], ["N", 0.858, 0.2256, 0.3252], ["N", 0.4787, 0.4132, 0.8361], ["Hf", 0.0876, 0.365, 0.745], ["O", 0.2239, 0.3334, 0.8937], ["O", 0.098, 0.2266, 0.5221], ["B", 0.6453, 0.5963, 0.2737], ["B", 0.1327, 0.4758, 0.385], ["N", 0.8199, 0.1693, 0.4482], ["O", 0.4659, 0.3962, 0.7456], ["O", 0.4239, 0.9789, 0.7065], ["O", 0.9407, 0.0873, 0.3675], ["N", 0.4327, 0.0178, 0.2491], ["Hf", 0.9933, 0.5878, 0.5459], ["N", 0.0418, 0.3271, 0.3952], ["B", 0.6922, 0.7448, 0.6421], ["O", 0.1846, 0.5691, 0.4224], ["O", 0.2029, 0.9313, 0.7935], ["O", 0.0385, 0.1676, 0.7588], ["B", 0.1878, 0.8194, 0.8232], ["Hf", 0.328, 0.4938, 0.8491], ["O", 0.0884, 0.5645, 0.7206], ["B", 0.4423, 0.971, 0.4424], ["Hf", 0.7192, 0.9707, 0.3953], ["O", 0.0628, 0.9942, 0.5327], ["B", 0.519, 0.7231, 0.7037], ["N", 0.7248, 0.6232, 0.8206], ["N", 0.2543, 0.3174, 0.6158], ["N", 0.6739, 0.2877, 0.4641], ["N", 0.6487, 0.1892, 0.7166], ["N", 0.8797, 0.2819, 0.7249], ["Hf", 0.4125, 0.2736, 0.6147], ["O", 0.7048, 0.5178, 0.2729], ["O", 0.7583, 0.3889, 0.3476], ["B", 0.8533, 0.2609, 0.5901], ["B", 0.7776, 0.3154, 0.7028], ["O", 0.354, 0.6086, 0.5792], ["Hf", 0.1659, 0.4204, 0.5694], ["O", 0.4813, 0.9389, 0.7884], ["O", 0.9941, 0.658, 0.2811], ["O", 0.4431, 0.2033, 0.7945], ["Hf", 0.5862, 0.4072, 0.3388], ["O", 0.1303, 0.0246, 0.7292], ["B", 0.942, 0.266, 0.4315], ["Hf", 0.5163, 0.6059, 0.5422], ["N", 0.7527, 0.6572, 0.6449], ["B", 0.0047, 0.0763, 0.5329], ["B", 0.5087, 0.1217, 0.698], ["Hf", 0.7338, 0.5025, 0.454], ["O", 0.8681, 0.0301, 0.5417], ["B", 0.2235, 0.3769, 0.6575], ["O", 0.6919, 0.7315, 0.2545], ["O", 0.2072, 0.8303, 0.2236], ["N", 0.3289, 0.8634, 0.4705], ["O", 0.4662, 0.582, 0.7003], ["O", 0.7642, 0.1437, 0.6102], ["N", 0.1424, 0.7316, 0.356], ["Hf", 0.2335, 0.0004, 0.5037], ["O", 0.155, 0.7968, 0.5434], ["B", 0.5916, 0.5706, 0.8409], ["B", 0.4721, 0.9248, 0.2338], ["O", 0.974, 0.8118, 0.3393], ["O", 0.2173, 0.1183, 0.3514], ["B", 0.8031, 0.6042, 0.7887], ["B", 0.2389, 0.2788, 0.5029], ["O", 0.0925, 0.4429, 0.8168], ["B", 0.77, 0.2922, 0.3209], ["O", 0.1144, 0.9044, 0.4378], ["B", 0.955, 0.2171, 0.3574], ["B", 0.4627, 0.3346, 0.7895], ["Hf", 0.8992, 0.619, 0.6764], ["N", 0.4622, 0.9291, 0.5885], ["N", 0.6612, 0.8127, 0.6835], ["N", 0.5055, 0.826, 0.2285], ["N", 0.4485, 0.2076, 0.3071], ["O", 0.7101, 0.6025, 0.3888], ["O", 0.6516, 0.7652, 0.5944], ["Hf", 0.6692, 0.9633, 0.5629], ["Hf", 0.0411, 0.9696, 0.3838], ["N", 0.1161, 0.6797, 0.8048], ["B", 0.0358, 0.7329, 0.3262], ["B", 0.7146, 0.1854, 0.4783], ["O", 0.5335, 0.7888, 0.5154], ["B", 0.2787, 0.9522, 0.2491], ["O", 0.0917, 0.7877, 0.7231], ["O", 0.4424, 0.7757, 0.7249], ["N", 0.144, 0.4493, 0.6521], ["B", 0.1417, 0.9156, 0.7459], ["B", 0.2966, 0.1177, 0.3128], ["O", 0.5668, 0.4732, 0.592], ["B", 0.3878, 0.4636, 0.7326], ["O", 0.8115, 0.5472, 0.579], ["O", 0.4576, 0.1922, 0.6705], ["B", 0.4571, 0.9016, 0.739], ["O", 0.267, 0.8672, 0.8655], ["O", 0.9037, 0.965, 0.7057], ["N", 0.8878, 0.5923, 0.7546], ["O", 0.5611, 0.121, 0.8852], ["B", 0.5437, 0.2348, 0.4388], ["O", 0.2209, 0.0135, 0.2764], ["O", 0.1628, 0.5731, 0.5226], ["B", 0.752, 0.1473, 0.7295], ["O", 0.0622, 0.6201, 0.6356], ["B", 0.7109, 0.5574, 0.6038], ["B", 0.4267, 0.0266, 0.5808], ["O", 0.2716, 0.1939, 0.4787], ["O", 0.7925, 0.4168, 0.6708], ["O", 0.5341, 0.3364, 0.41], ["O", 0.6037, 0.7478, 0.3777], ["B", 0.5172, 0.1436, 0.2811], ["O", 0.1596, 0.5192, 0.3362], ["O", 0.6494, 0.0888, 0.5139], ["B", 0.2188, 0.6656, 0.3363], ["O", 0.3189, 0.4893, 0.776], ["B", 0.766, 0.9344, 0.709], ["N", 0.6741, 0.9638, 0.3198], ["O", 0.3549, 0.7402, 0.3205], ["B", 0.1053, 0.5493, 0.6674], ["O", 0.2352, 0.6232, 0.8704], ["B", 0.0232, 0.0569, 0.7321], ["B", 0.1371, 0.5774, 0.8298], ["O", 0.3247, 0.4176, 0.5158], ["Hf", 0.1344, 0.7178, 0.4368], ["H", 0.7822, 0.7853, 0.2386], ["H", 0.8933, 0.6143, 0.2745], ["H", 0.113, 0.7657, 0.2367], ["H", 0.5326, 0.8008, 0.1953], ["H", 0.4775, 0.3588, 0.8669], ["H", 0.1295, 0.2568, 0.8908], ["H", 0.2703, 0.725, 0.8776], ["H", 0.6401, 0.195, 0.9019]]}, "definitions": "The barrier for holes is the channel's valence edge less the insulator's, and that for electrons is the insulator's conduction edge less the channel's. By our own rule, the glass's valence edge passes over one filled level for every 20 anions, which in oxides usually puts it 0.2 to 0.7 eV under the highest, and with nitrogen can put it further. Its conduction edge passes over up to as many empty levels that are spread over fewer than ten atoms.", "run_times": ["r²SCAN and HSE06 on the channel in our DFT code, 2 runs (3 to 12 atoms): 8 to 30 s each on 16 vCPUs (AMD EPYC, Intel Xeon).", "melt, quench and vibrations of the glass with PET-MAD, 6 runs (122 atoms): 2,668 to 2,915 s each on 4 vCPUs (AMD EPYC).", "r²SCAN relaxation of the glass in our DFT code, 6 runs (122 atoms): 206 to 900 s each on 16 vCPUs (AMD EPYC).", "levels of the glass in our DFT code, once with HSE06 and twice with dielectric-dependent PBE0, 6 runs (122 atoms): 377 to 585 s each on 16 vCPUs (AMD EPYC, Intel Xeon).", "melt and quench of the film with PET-MAD, 16 runs (148 atoms): 1,436 to 3,678 s each on 4 vCPUs (AMD EPYC, Intel Xeon).", "relaxation of the sheet on the film with PET-MAD and D3, 16 runs (184 atoms): 449 to 815 s each on 4 vCPUs (AMD EPYC).", "r²SCAN+rVV10 relaxation of the stack in our DFT code, 16 runs (184 atoms): 86 to 371 s each on 16 vCPUs (AMD EPYC, Intel Xeon)."]}